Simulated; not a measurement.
{"film": "borophosphosilicate glass with three B and two P to 14 Si", "guest": "In", "method": "Plane-wave PAW DFT in our DFT code, at Γ, in fixed periodic cells with one added atom of the guest. Many starts were proposed by a learned potential, and r²SCAN found every structure here, with a cutoff of 330 eV, coarse grids and a held total spin. Energies are single points at those structures, with a free spin and the program's search for lower electronic states, in r²SCAN, r²SCAN+rVV10 and PBEsol at 570 eV, and in HSE06 and DD-PBE0 at 510 eV. (The cutoffs are smooth, and the program's warnings quote their upper ends, 10% higher.) Another method may prefer another site, spin or path than r²SCAN's. DD-PBE0 is PBE0 with 1/ε∞ of exact exchange, here 0.46. A full shell with a wide gap was tested for a magnetic state only in r²SCAN. There is no spin–orbit coupling, and no thermal or zero-point term. A cell's highest filled and lowest empty Kohn–Sham levels are given where they lie at the guest, shifted for its images, which can put them outside the gap.", "cells": "The film is modelled by 5 periodic cells, with no surface, which were chosen from 12 for a low energy and a wide gap. Each was built from chosen groups, with no dangling bond, by Wooten, Winer and Weaire's bond switching on our own rough springs, at a chosen 2.18 g/cm³, so its chemistry is assumed, and a deposited film has more defects. The learned potential PET-MAD-S 1.6 then relaxed each, with or without a brief anneal, and kept whichever of 40 or more local disturbances lowered it, and r²SCAN+rVV10 relaxed it to zero stress. This record uses 2 of them.", "check_against_measurements": "We found no measured energy of solution or charge level to check these against. Ten ions' bonds in silica, two silicate glasses and As₂Se₃ were a mean of 3.7% from those in X-ray absorption, and mostly too long, which missed our mark of 3%. The measured ions have compensating charges nearby, which these lack, and six are in a glass of another composition.", "known_errors": "Cells scatter by a median 0.14 eV, and in 10 trials another seed's first search moved the stablest energy by a mean of 0.15 eV (each about 6% of a typical one), and at worst by 0.65 eV. In cells four times as large, 9 energies at charge +1 moved by a mean of 0.02 eV (about 1%), 16 at +2 by 0.10 eV (2%), and 10 at higher charges by 0.25 eV (5%), and at worst by 0.53 eV. About a tenth of charged sites have a potential that is centred away from the guest, and can be further off. VASP's r²SCAN, at the same structures, differed from 21 energies of solution by a mean of 0.04 eV (1.5%). A search twice as hard found a site over 0.1 eV lower for 16 of 81 charges, and ended that much higher for 3. Real films have rarer and deeper sites, and other defects, than a few small cells do, and their density may differ.", "film_alone": {"atoms_in_a_cell": {"Si": 28, "B": 6, "P": 4, "O": 75}, "density_g_per_cm3": 2.26, "r²SCAN_permittivity_at_Γ_as_a_median_of_three_cells": {"static": 3.95, "optical": 2.19}, "gap_at_Γ_eV": {"r²SCAN": 5.89, "r²SCAN+rVV10": 5.76, "PBEsol": 5.25, "HSE06": 7.01, "DD-PBE0": 9.91}}, "definitions": "An energy of solution is that of moving one atom from its own crystal (tetragonal In, relaxed in each semilocal method on a dense mesh), or from the vacuum, to the lowest site found in a cell. Any electrons go to or from the middle of that method's gap. A real contact sets another Fermi level, and each eV higher adds the charge × 1 eV, so a negative energy needn't mean that the metal dissolves. A charge is the whole cell's, and needn't be the guest's oxidation state. Its images are corrected by Kumagai and Oba's scheme. Charges from 0 to +3 were tried. A learned potential relaxed over 100 starts in a cell, in its voids and its bonds, and at each charge r²SCAN relaxed the lowest few and some others. The guest replaces no atom, so a slow reaction with the film could end lower. A charge has values only if r²SCAN leaves no loose electron, hole or spin in the film in at least half of the cells, though the film's own bonds may take up or give a pair of electrons. A level under 0 or over the gap lies in a band. Two of the film's atoms count as bonded up to 0.33 Å over their covalent radii's sum, unless both are Si, Ge, B or P and they share two or more N, O or C neighbours. A bond is listed as broken or made only if their distance also changes by over 0.5 Å, and a metal's contacts with metals, Si or Ge aren't listed.", "stablest_charge_at_mid-gap": {"r²SCAN": "+1", "r²SCAN+rVV10": "+1", "PBEsol": "+1", "HSE06": "+1", "DD-PBE0": "+1"}, "its_mean_energy_of_solution_eV": {"from_its_crystal": {"r²SCAN": 0.02, "r²SCAN+rVV10": -0.14, "PBEsol": 0.23}, "from_the_free_atom": {"r²SCAN": -2.38, "r²SCAN+rVV10": -2.78, "PBEsol": -2.5, "HSE06": -2.39, "DD-PBE0": -2.78}}, "references'_moments_μB": {"the_free_atom": 1.0}, "mean_charge_levels_over_the_valence_edge_eV": {"r²SCAN": {"+3/+2": -0.15, "+2/+1": 0.5, "+1/0": 4.84}, "r²SCAN+rVV10": {"+3/+2": -0.14, "+2/+1": 0.51, "+1/0": 4.82}, "PBEsol": {"+3/+2": -0.28, "+2/+1": 0.13, "+1/0": 4.57}, "HSE06": {"+3/+2": 0.69, "+2/+1": 1.24, "+1/0": 5.85}, "DD-PBE0": {"+3/+2": 2.48, "+2/+1": 3.16, "+1/0": 7.74}}, "methods_agree_on": {"the_stablest_charge": true, "the_sign_from_its_crystal": false, "the_sign_from_the_free_atom": true}, "by_charge": {"0": {"mean_from_its_crystal_eV": {"r²SCAN": 1.92, "r²SCAN+rVV10": 1.8, "PBEsol": 2.17}, "mean_from_the_free_atom_eV": {"r²SCAN": -0.48, "r²SCAN+rVV10": -0.85, "PBEsol": -0.56, "HSE06": -0.05, "DD-PBE0": 0.0}, "r²SCAN_lowest_sites": {"cell 1": {"from_its_crystal_eV": 2.1, "film's_bonds_changed": "none", "neighbours_Å": "O 2.35, B 2.73", "guest's_Bader_charge_e": 0.54, "cell's_moment_μB": 1.0, "guest's_Hirshfeld_moment_μB": 0.41, "highest_filled_level": {"over_the_film's_valence_edge_eV": 4.24, "share_on_the_guest": 0.37}, "lowest_empty_level": {"over_the_film's_valence_edge_eV": 5.84, "share_on_the_guest": 0.39}, "atoms_within_3.6_Å_of_the_guest_xyz": "O 0.53 2.28 -0.18; B 2.54 -0.43 -0.92; O -1.09 0.13 -2.57; O 2.85 -1.05 0.33; O 1.09 1.85 2.23; O 0.96 -2.91 0.88; P 1.04 2.89 1.06; O -3.00 -1.02 -1.17; O 2.38 -1.37 -1.97; O -0.57 -3.29 -0.99; O 3.29 0.73 -1.21"}, "cell 2": {"from_its_crystal_eV": 1.74, "film's_bonds_changed": {"broken": {"P–O": 1}}, "neighbours_Å": "O 2.05, O 2.09, O 2.23", "guest's_Bader_charge_e": 1.38, "cell's_moment_μB": 1.0, "guest's_Hirshfeld_moment_μB": 0.61, "highest_filled_level": {"over_the_film's_valence_edge_eV": 2.25, "share_on_the_guest": 0.34}, "lowest_empty_level": {"over_the_film's_valence_edge_eV": 3.57, "share_on_the_guest": 0.54}, "atoms_within_3.6_Å_of_the_guest_xyz": "O 1.61 0.44 -1.19; O -0.84 1.89 -0.30; O -0.87 -1.26 -1.62; O -2.74 -1.32 1.33; Si 2.20 -0.18 -2.50; P -0.10 -2.08 -2.61; O -1.04 0.34 3.16; P -0.56 3.05 -1.30; O 0.59 -1.73 2.91; O 1.33 -1.58 -2.88"}}}, "+1": {"mean_from_its_crystal_eV": {"r²SCAN": 0.02, "r²SCAN+rVV10": -0.14, "PBEsol": 0.23}, "mean_from_the_free_atom_eV": {"r²SCAN": -2.38, "r²SCAN+rVV10": -2.78, "PBEsol": -2.5, "HSE06": -2.39, "DD-PBE0": -2.78}, "r²SCAN_lowest_sites": {"cell 1": {"from_its_crystal_eV": -0.01, "charge_correction_in_that_eV": 0.42, "film's_bonds_changed": "none", "neighbours_Å": "O 2.37, O 2.55", "guest's_Bader_charge_e": 0.92, "cell's_moment_μB": 0, "highest_filled_level": {"over_the_film's_valence_edge_eV": 0.48, "share_on_the_guest": 0.62}, "atoms_within_3.6_Å_of_the_guest_xyz": "O 1.17 -2.04 0.23; O 0.27 0.98 -2.34; O -1.15 -1.79 -1.68; O 1.28 1.86 2.04; O -1.12 2.50 1.48; O -2.11 -2.44 0.71; Si 0.36 3.10 1.60; Si -1.67 -3.02 -0.73"}, "cell 2": {"from_its_crystal_eV": 0.05, "charge_correction_in_that_eV": 0.4, "film's_bonds_changed": "none", "neighbours_Å": "O 2.45, O 2.48", "guest's_Bader_charge_e": 0.89, "cell's_moment_μB": 0, "highest_filled_level": {"over_the_film's_valence_edge_eV": 0.4, "share_on_the_guest": 0.63}, "atoms_within_3.6_Å_of_the_guest_xyz": "O -1.19 -0.89 -1.95; O -0.85 2.15 -0.90; O 0.77 1.21 -2.53; O -0.14 -1.36 2.58; O -2.78 -0.72 0.64; O -1.26 1.01 2.79; P -0.12 2.44 -2.15; O -1.68 -3.06 0.34; P -0.61 -1.73 -3.02"}}}, "+2": {"mean_from_its_crystal_eV": {"r²SCAN": 2.46, "r²SCAN+rVV10": 2.23, "PBEsol": 2.73}, "mean_from_the_free_atom_eV": {"r²SCAN": 0.06, "r²SCAN+rVV10": -0.41, "PBEsol": 0.0, "HSE06": -0.13, "DD-PBE0": -0.98}, "r²SCAN_lowest_sites": {"cell 1": {"from_its_crystal_eV": 2.49, "charge_correction_in_that_eV": 1.61, "film's_bonds_changed": "none", "neighbours_Å": "O 2.15, O 2.16, O 2.33", "guest's_Bader_charge_e": 1.53, "cell's_moment_μB": 1.0, "guest's_Hirshfeld_moment_μB": 0.64, "highest_filled_level": {"over_the_film's_valence_edge_eV": -0.98, "share_on_the_guest": 0.55}, "lowest_empty_level": {"over_the_film's_valence_edge_eV": 0.39, "share_on_the_guest": 0.58}, "atoms_within_3.6_Å_of_the_guest_xyz": "O 1.16 -1.75 0.43; O 0.26 1.14 -1.82; O -1.08 -1.53 -1.38; O -0.99 2.23 1.80; O -2.04 -2.08 0.97; Si -1.68 -2.78 -0.43; O 1.43 1.69 2.56; P 1.00 -3.24 0.48; Si -0.43 -1.80 -2.90; P -0.23 2.30 -2.65; O 1.14 -1.94 -2.71; Si 0.48 2.89 2.04"}, "cell 2": {"from_its_crystal_eV": 2.44, "charge_correction_in_that_eV": 1.64, "film's_bonds_changed": "none", "neighbours_Å": "O 2.17, O 2.17, O 2.29", "guest's_Bader_charge_e": 1.51, "cell's_moment_μB": 1.0, "guest's_Hirshfeld_moment_μB": 0.66, "highest_filled_level": {"over_the_film's_valence_edge_eV": -0.89, "share_on_the_guest": 0.58}, "lowest_empty_level": {"over_the_film's_valence_edge_eV": 0.58, "share_on_the_guest": 0.6}, "atoms_within_3.6_Å_of_the_guest_xyz": "O -0.55 -0.84 -1.92; O -0.25 2.02 -0.77; O -2.12 -0.58 0.64; O 0.53 -1.19 2.58; O -0.65 1.10 2.74; O 1.42 1.25 -2.39; O -1.05 -2.92 0.40; P 0.50 2.44 -2.01; Si -2.50 -2.19 0.33; P 0.09 -1.67 -2.99; Si -3.36 0.56 0.82; Si -0.54 -0.35 3.47"}}}, "+3": {"mean_from_its_crystal_eV": {"r²SCAN": 5.56, "r²SCAN+rVV10": 5.25, "PBEsol": 5.63}, "mean_from_the_free_atom_eV": {"r²SCAN": 3.16, "r²SCAN+rVV10": 2.61, "PBEsol": 2.91, "HSE06": 2.68, "DD-PBE0": 1.49}, "r²SCAN_lowest_sites": {"cell 1": {"from_its_crystal_eV": 5.05, "charge_correction_in_that_eV": 3.43, "film's_bonds_changed": {"broken": {"Si–O": 1}, "made": {"Si–O": 1}}, "neighbours_Å": "O 2.01, O 2.18, O 2.19, O 2.23, O 2.31, O 2.42", "guest's_Bader_charge_e": 2.13, "cell's_moment_μB": 0, "lowest_empty_level": {"over_the_film's_valence_edge_eV": 1.22, "share_on_the_guest": 0.42}, "atoms_within_3.6_Å_of_the_guest_xyz": "O -1.44 1.37 -0.30; O -0.29 -1.39 1.66; O 1.78 0.82 0.97; O -0.39 -1.88 -1.14; O 0.99 0.48 -2.03; O 1.85 -1.55 -0.07; Si 2.75 -0.59 0.92; Si 1.19 -2.37 -1.34; O -2.68 -1.56 0.14; Si -2.08 -1.92 -1.33; O 0.85 3.20 0.28; O -2.31 -0.70 -2.35; P -1.90 2.50 -1.21; Si 2.09 2.51 1.04; P -0.47 -2.84 2.05; P 1.95 -0.19 -2.96"}, "cell 2": {"from_its_crystal_eV": 6.07, "charge_correction_in_that_eV": 3.67, "film's_bonds_changed": "none", "neighbours_Å": "O 1.98, O 2.06, O 2.20, O 2.21, O 2.37", "guest's_Bader_charge_e": 2.08, "cell's_moment_μB": 0, "lowest_empty_level": {"over_the_film's_valence_edge_eV": 0.52, "share_on_the_guest": 0.44}, "atoms_within_3.6_Å_of_the_guest_xyz": "O 0.80 -1.39 -1.15; O 1.10 1.73 0.16; O -0.84 -1.08 1.72; O -2.11 0.55 0.39; O -1.09 1.20 -1.72; Si -2.09 0.06 1.98; Si -2.30 1.74 -0.74; P 2.02 2.04 -1.01; O 2.89 0.77 -1.17; O -2.03 -2.49 0.00; Si -1.24 -2.71 1.40; P 1.62 -2.12 -2.20; Si -0.14 1.67 -3.03; O 1.18 2.34 -2.28; O -1.56 1.26 2.85"}}}}, "run_times": ["the guest's starting places, by geometry alone, 2 runs: 9 to 10 s each on 4 vCPUs (AMD EPYC 9755).", "relaxations with a learned potential, and not DFT, 16 runs (114 atoms): 3 to 21 s each on one shared H100.", "relaxations at each charge, in r²SCAN at the searches' cutoff, in our DFT code, 2 runs (114 atoms): 121 to 142 s each on one H100.", "single points in r²SCAN, then r²SCAN+rVV10, then PBEsol, with the search for lower states, in our DFT code, 10 runs (113 to 114 atoms): 68 to 296 s each on 8 vCPUs (AMD EPYC, AMD EPYC 9755, Intel Xeon).", "single points in HSE06, then DD-PBE0, with the search for lower states, in our DFT code, 2 runs (113 atoms): 15 to 17 s each on one H200.", "single points in HSE06, then DD-PBE0, with the search for lower states, in our DFT code, 8 runs (114 atoms): 16 to 35 s each on one H100.", "relaxations of the film with the guest taken out, in r²SCAN at the searches' cutoff, in our DFT code, 2 runs (113 atoms): 522 to 605 s each on 4 vCPUs (AMD EPYC 9755).", "single points in r²SCAN, with the search for lower states, in our DFT code, 2 runs (113 atoms): 68 to 120 s each on 8 vCPUs (AMD EPYC 9755).", "relaxations at each charge, in r²SCAN at the searches' cutoff, in our DFT code (114 atoms): 646 s on 4 vCPUs (AMD EPYC 9755).", "the free atom in r²SCAN, in our DFT code (1 atoms): 252 s on 8 vCPUs (AMD EPYC).", "the free atom in r²SCAN+rVV10, in our DFT code (1 atoms): 210 s on 8 vCPUs (AMD EPYC).", "the free atom in PBEsol, in our DFT code (1 atoms): 164 s on 8 vCPUs (AMD EPYC).", "the free atom in HSE06, in our DFT code (1 atoms): 143 s on 8 vCPUs (AMD EPYC).", "the free atom in DD-PBE0, in our DFT code (1 atoms): 1,073 s on 8 vCPUs (Intel Xeon).", "the guest's own crystal, relaxed in r²SCAN, in our DFT code (1 atoms): 46 s on 8 vCPUs (AMD EPYC).", "the guest's own crystal, relaxed in r²SCAN+rVV10, in our DFT code (1 atoms): 32 s on 8 vCPUs (AMD EPYC).", "the guest's own crystal, relaxed in PBEsol, in our DFT code (1 atoms): 26 s on 8 vCPUs (AMD EPYC)."]}